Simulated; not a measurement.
{"formula": "Ca2Ni3CuGe4", "space_group": "P-4m2", "property": "electric field gradients and quadrupole couplings", "method": {"name": "r²SCAN", "program": "our DFT code", "known_error": "In our tests on 74 crystals, 83 quadrupole couplings of various elements lay typically 10% from the measured ones, and within 25% four times in five, though small ones can be far off."}, "notes": ["The gradients are for atoms at rest. Vzz is the tensor's principal value of largest size. A coupling is the size of eQVzz/h, for the isotope's tabulated quadrupole moment Q (Stone, IAEA, INDC(NDS)-0833, 2021). A site's number counts its element's sites in the structure's order."], "caution": "Some of these results are doubtful; see the notes after them.", "values": {"sites": {"Ca": {"Vzz_1e21_V_per_m2": 0.91, "asymmetry": 0.31, "isotope": "43Ca", "quadrupole_coupling_size_MHz": 0.899, "highest_NQR_line_MHz": 0.191}, "Ni1": {"Vzz_1e21_V_per_m2": 0.36, "asymmetry": 0.0, "isotope": "61Ni", "quadrupole_coupling_size_MHz": 1.4, "highest_NQR_line_MHz": 0.699}, "Ni2": {"Vzz_1e21_V_per_m2": -2.1, "asymmetry": 0.03, "isotope": "61Ni", "quadrupole_coupling_size_MHz": 8.22, "highest_NQR_line_MHz": 4.11}, "Cu": {"Vzz_1e21_V_per_m2": 1.63, "asymmetry": 0.0, "Vzz_axis": "along c", "isotope": "63Cu", "quadrupole_coupling_size_MHz": 8.67, "highest_NQR_line_MHz": 4.34}, "Ge1": {"Vzz_1e21_V_per_m2": -8.26, "asymmetry": 0.0, "isotope": "73Ge", "quadrupole_coupling_size_MHz": 39.2, "highest_NQR_line_MHz": 6.53}, "Ge2": {"Vzz_1e21_V_per_m2": -8.75, "asymmetry": 0.0, "isotope": "73Ge", "quadrupole_coupling_size_MHz": 41.5, "highest_NQR_line_MHz": 6.91}, "Ge3": {"Vzz_1e21_V_per_m2": -1.25, "asymmetry": 0.35, "isotope": "73Ge", "quadrupole_coupling_size_MHz": 5.94, "highest_NQR_line_MHz": 0.981}}}, "structure": {"cell": {"a": 4.107, "c": 9.694}, "sites": [["Ca", "2g", 0, 0.5, 0.2497], ["Ni", "1a", 0, 0, 0], ["Ni", "2g", 0, 0.5, 0.6246], ["Cu", "1b", 0.5, 0.5, 0], ["Ge", "1c", 0.5, 0.5, 0.5], ["Ge", "1d", 0, 0, 0.5], ["Ge", "2g", 0, 0.5, 0.8693]], "relaxed_in": "r²SCAN", "starting_structure": "a calculated one from the Alexandria database"}, "ground_state": {"method": "r²SCAN", "program": "our DFT code", "energy_above_hull_meV_per_atom": 29, "magnetic_order": "none"}, "notes_on_the_results": {"notes": ["By Löwdin's projections, Cu's d orbitals hold 9.68 electrons, and dxy + dx²−y² − (dxz + dyz)/2 − dz² is −0.01, with z along the axis of Vzz. These counts move charge from anions to cations, so they compare only between sites with like neighbours, and to about 0.03 electron. A positive imbalance makes Vzz more positive, but uneven p orbitals, which aren't counted, often outweigh it.", "The gradient at Ni1 and Ni2 is less sure than the known error says. In our repeats of gradients over 0.3 × 10²¹ V/m² that passed our other checks, our DFT code's and VASP's sizes differed by over a quarter at 17 of 48 sites of Ni and 12 of 44 of Ir, against 4% of all others.", "At Ca, Ni1, Ni2, Ge1, Ge2 and Ge3, a coarser mesh of k-points may change the gradient by up to a quarter, or by 0.04 × 10²¹ V/m² where it is small."]}, "run_times": {"this_property": ["Our DFT code, r²SCAN single point with electric field gradients (10 atoms, 2,352 k-points): 44 s on 16 vCPUs (AMD EPYC).", "Our DFT code, r²SCAN single point with electric field gradients (10 atoms, 1,152 k-points): 83 s on 4 vCPUs (AMD EPYC).", "Our DFT code, r²SCAN single point (10 atoms, 576 k-points): 55 s on 4 vCPUs (AMD EPYC).", "Together these used 21 vCPU-minutes."]}}